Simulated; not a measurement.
{"material": "amorphous SiO₂/largely crystalline HfO₂ with an oxide layer of 50% Be and 50% Zr", "family": "dipole layers between amorphous silica and largely crystalline hafnia", "design": {"dopant": "Zr", "codopant": "Be", "share": 50}, "added_cations_1e14_per_cm2": {"Be": 3.63, "Zr": 3.63}, "method": "Learned potentials made this structure. NEP89 quenched the two films, and PET-MAD relaxed them, and then, with every mass set to 25 u, melted the middle of the stack at 5000 K, held it at 3200 K for 4.5 ps, cooled it to 1400 K in 9 ps and then to 100 K, and relaxed it. r²SCAN at 500 eV (PAW, Γ point, dipole correction) then relaxed it for up to 12 steps, towards 0.12 eV/Å. Atoms tagged 0 stayed where the potentials put them, and those tagged 2 moved as one body. The undoped stacks' and crystalline oxides' values were calculated beforehand in the DFT code, with the same PAW files. A threshold shift is the vacuum step of a blank, which is the same stack with a layer of HfO₂, less this stack's.", "check_against_measurements": "This method missed its check: for six elements, differences between mean shifts were 0.32 V off, where 0.25 was allowed and predicting no change gives 0.44. That supports a large change's direction, and not its size. The other quantities are unchecked. No measured shift was compared for Be. No measured shift was compared for Zr.", "limits": "There is no silicon channel, gate metal or fixed charge, and the layer was put at the interface by hand. The potentials have no explicit long-range electrostatics. PET-MAD's energies favour large dipoles more than r²SCAN's do, so it probably exaggerates differences between layers. The slab's free faces can set its gap. The melt's height is fixed by an assumed volume for each oxide, which the added thickness mostly repeats.", "note": "This is one small glass. Its step scatters from glass to glass by 0.6 to 1.2 V, depending on the layer, so only the mean of many is a prediction. A state's shares are as the DFT code divides it among the atoms, and another division would give other shares.", "zero_of_the_shifts": "The blank only adds HfO₂ to HfO₂, which should shift nothing, yet its vacuum step lies 0.26 ± 0.05 V from that of the stack with no layer, for an unknown cause. So the zero of these shifts is unsure by about that much, and those from the blank were mostly more negative than the measured ones.", "threshold_shift_of_all_cells_V": {"mean": 0.034, "standard_error": 0.067, "cells": 128, "mean_from_the_stack_with_no_layer": 0.299}, "r2SCAN": {"vacuum_step_hafnia_less_silica_eV": -1.904, "slab_gap_eV": 4.285, "highest_filled_state_shares": {"Si": 0.01, "O": 0.95, "Hf": 0.02, "Be": 0.0, "Zr": 0.02}, "lowest_empty_state_shares": {"Si": 0.0, "O": 0.39, "Hf": 0.6, "Be": 0.0, "Zr": 0.01}, "threshold_shift_V": -0.071, "largest_force_left_eV_per_angstrom": 0.072, "dopants": {"Be": {"effective_coordination_number": 2.88, "oxygen_bond_angstrom": 1.548, "share_of_its_oxygens_on_Si": 0.33, "share_of_its_oxygens_on_Hf": 0.67}, "Zr": {"effective_coordination_number": 5.03, "oxygen_bond_angstrom": 2.062, "share_of_its_oxygens_on_Si": 0.6, "share_of_its_oxygens_on_Hf": 0.55}}, "Si_O_Si_bridges": 38, "oxygens_on_one_Si": 20, "O_O_bonds": 0}, "structure_from_the_learned_potentials": {"cell_angstrom": [10.5, 10.5, 28.0], "elements": "Si Si O O O Si O Si Si O O Si O O Si O O O O O O Si O O Si Si Si Si O O O Si O O O O Si O Si O O O O O Si O O O Si O O Si O Si O O Si O O O Si O Si O O O O O Si O Si O O O O Hf O Hf O Hf O O Hf O Hf Hf O O Hf O O O Hf O Hf O Hf O O O Hf O Hf O Hf Hf O Hf O O O O O O O O O O O O Hf O O O O Hf Hf O O Hf O O O Hf Hf Hf O Hf O O Hf O O O O Be Zr O O Zr Zr O O O O Zr O Be O Be Be O O O", "tags": "01101100010001111011011010111101100111011111110010010011101000001100010021211111222212222112121221111122111221211121212122121212122221222111221111111111111111111111", "positions_angstrom": [[5.265, 9.789, 6.081], [7.451, 5.867, 9.121], [1.7, 0.751, 15.115], [4.364, 3.748, 6.486], [8.54, 5.433, 10.243], [2.537, 8.87, 13.318], [2.082, 4.79, 7.137], [4.171, 7.804, 8.095], [0.012, 1.104, 6.808], [2.734, 10.181, 12.409], [4.382, 6.175, 7.814], [0.307, 8.926, 5.817], [2.952, 1.602, 7.291], [10.175, 3.663, 11.147], [9.123, 8.782, 11.176], [7.03, 1.436, 12.395], [9.41, 0.698, 15.046], [5.263, 8.869, 7.459], [6.791, 0.476, 15.064], [8.844, 10.397, 11.176], [6.665, 4.502, 8.607], [3.764, 7.265, 11.039], [1.833, 2.943, 9.032], [0.81, 10.486, 5.92], [0.596, 2.964, 12.261], [8.231, 9.89, 6.054], [0.292, 0.878, 15.881], [6.417, 8.253, 10.943], [2.068, 1.763, 18.695], [1.055, 1.507, 11.721], [0.596, 0.721, 8.306], [7.39, 0.674, 11.002], [7.319, 7.799, 17.824], [3.448, 6.298, 5.446], [4.139, 8.991, 5.155], [6.394, 9.872, 10.59], [2.524, 0.914, 11.378], [7.382, 1.864, 9.855], [2.056, 1.378, 8.624], [2.473, 7.674, 12.08], [9.345, 8.312, 9.637], [8.613, 8.762, 15.371], [6.51, 7.115, 9.725], [3.646, 2.032, 11.481], [10.103, 4.95, 10.165], [4.069, 4.523, 13.632], [1.498, 8.148, 5.026], [10.365, 4.466, 8.613], [7.487, 5.146, 15.589], [6.758, 9.815, 5.395], [2.825, 8.132, 7.236], [6.338, 3.098, 9.469], [8.307, 6.558, 7.906], [2.994, 7.885, 5.629], [3.785, 8.079, 9.639], [2.612, 0.444, 9.816], [8.149, 10.314, 15.57], [8.932, 0.849, 6.445], [2.861, 6.476, 15.09], [9.318, 9.075, 5.128], [3.603, 5.219, 6.706], [0.397, 2.699, 6.698], [4.455, 2.186, 7.093], [5.073, 0.924, 6.256], [5.753, 3.673, 10.86], [0.631, 6.083, 10.643], [5.297, 2.321, 8.492], [10.45, 8.149, 7.235], [1.056, 3.74, 7.807], [5.092, 7.825, 11.804], [9.045, 8.014, 8.065], [8.076, 9.159, 7.487], [2.161, 5.564, 22.914], [0.199, 10.232, 17.087], [9.157, 5.564, 22.911], [9.207, 8.516, 17.566], [8.914, 5.952, 15.67], [3.973, 5.916, 18.818], [0.286, 5.72, 13.966], [7.411, 0.732, 18.902], [9.15, 2.754, 22.97], [2.156, 0.313, 22.92], [0.408, 1.605, 22.548], [0.412, 0.352, 20.965], [6.49, 2.194, 14.148], [9.163, 9.443, 21.451], [9.162, 0.315, 22.922], [0.407, 3.078, 21.162], [3.909, 6.854, 22.547], [0.267, 2.304, 16.662], [2.191, 6.968, 18.392], [5.658, 8.003, 22.974], [7.436, 5.989, 18.885], [5.654, 0.313, 22.907], [2.626, 7.873, 16.422], [7.417, 0.346, 20.964], [2.16, 4.191, 21.443], [9.044, 4.42, 19.26], [2.175, 4.467, 19.25], [1.236, 8.615, 14.24], [4.517, 5.415, 15.462], [5.708, 9.643, 19.184], [9.154, 4.189, 21.445], [7.395, 5.6, 20.965], [0.559, 5.818, 18.805], [3.776, 0.398, 18.709], [5.632, 6.977, 19.35], [5.652, 4.193, 21.447], [2.161, 2.756, 22.971], [7.965, 10.293, 17.195], [2.159, 8.006, 22.973], [3.562, 9.716, 17.053], [2.102, 9.799, 19.367], [3.896, 1.826, 16.995], [7.413, 8.324, 21.162], [0.544, 4.717, 17.184], [5.654, 5.561, 22.925], [9.246, 9.634, 19.296], [3.897, 0.344, 20.959], [3.892, 4.479, 17.301], [5.66, 9.435, 21.444], [5.651, 2.754, 22.971], [0.381, 7.629, 16.527], [3.91, 8.32, 21.154], [4.624, 1.602, 14.058], [3.904, 1.604, 22.541], [2.103, 3.327, 17.333], [3.906, 3.068, 21.146], [5.638, 4.442, 19.276], [7.408, 6.853, 22.549], [0.412, 8.324, 21.152], [0.413, 5.601, 20.96], [7.401, 3.074, 21.152], [0.458, 0.574, 18.949], [0.412, 6.857, 22.543], [2.16, 9.442, 21.445], [3.913, 5.597, 20.963], [5.631, 3.175, 17.629], [7.544, 2.515, 17.817], [4.376, 6.96, 17.039], [7.404, 1.607, 22.543], [9.164, 8.004, 22.974], [2.039, 3.758, 15.31], [5.62, 3.485, 15.611], [6.322, 5.988, 14.86], [2.554, 4.116, 13.93], [3.984, 3.966, 11.697], [10.299, 8.187, 12.133], [1.955, 3.848, 12.529], [10.287, 4.205, 15.159], [3.643, 0.516, 15.327], [9.375, 6.92, 18.837], [5.518, 1.587, 18.937], [9.29, 1.719, 19.229], [10.357, 2.881, 13.686], [10.132, 7.456, 14.584], [3.623, 9.038, 14.531], [6.04, 8.256, 18.581], [3.64, 5.71, 10.8], [8.766, 3.039, 18.634], [0.875, 7.184, 11.596], [6.995, 4.993, 17.175], [8.058, 3.75, 14.893], [7.778, 8.079, 11.81]]}, "structure_after_r2SCAN": {"cell_angstrom": [10.5, 10.5, 28.0], "elements": "Si Si O O O Si O Si Si O O Si O O Si O O O O O O Si O O Si Si Si Si O O O Si O O O O Si O Si O O O O O Si O O O Si O O Si O Si O O Si O O O Si O Si O O O O O Si O Si O O O O Hf O Hf O Hf O O Hf O Hf Hf O O Hf O O O Hf O Hf O Hf O O O Hf O Hf O Hf Hf O Hf O O O O O O O O O O O O Hf O O O O Hf Hf O O Hf O O O Hf Hf Hf O Hf O O Hf O O O O Be Zr O O Zr Zr O O O O Zr O Be O Be Be O O O", "tags": "01101100010001111011011010111101100111011111110010010011101000001100010021211111222212222112121221111122111221211121212122121212122221222111221111111111111111111111", "positions_angstrom": [[5.265, 9.789, 6.081], [7.477, 5.848, 9.12], [1.882, 0.71, 14.909], [4.364, 3.748, 6.486], [8.558, 5.406, 10.248], [2.673, 8.808, 13.228], [2.082, 4.79, 7.137], [4.171, 7.804, 8.095], [0.012, 1.104, 6.808], [2.793, 10.112, 12.306], [4.382, 6.175, 7.814], [0.307, 8.926, 5.817], [2.952, 1.602, 7.291], [10.201, 3.617, 11.111], [9.203, 8.746, 11.158], [7.203, 1.417, 12.252], [9.589, 0.61, 14.858], [5.263, 8.869, 7.459], [6.964, 0.426, 14.877], [8.962, 10.361, 11.088], [6.665, 4.502, 8.607], [3.862, 7.212, 11.003], [1.838, 2.942, 9.035], [0.81, 10.486, 5.92], [0.684, 2.915, 12.167], [8.231, 9.89, 6.054], [0.476, 0.783, 15.685], [6.497, 8.239, 10.935], [2.253, 1.7, 18.521], [1.131, 1.462, 11.616], [0.596, 0.721, 8.306], [7.516, 0.637, 10.872], [7.472, 7.719, 17.597], [3.448, 6.298, 5.446], [4.139, 8.991, 5.155], [6.496, 9.841, 10.531], [2.6, 0.859, 11.298], [7.464, 1.821, 9.72], [2.056, 1.378, 8.624], [2.556, 7.595, 12.027], [9.393, 8.248, 9.632], [8.764, 8.685, 15.163], [6.553, 7.09, 9.739], [3.734, 1.959, 11.413], [10.118, 4.925, 10.162], [4.141, 4.521, 13.51], [1.498, 8.148, 5.026], [10.365, 4.466, 8.613], [7.628, 5.109, 15.383], [6.758, 9.815, 5.395], [2.825, 8.132, 7.236], [6.398, 3.064, 9.428], [8.307, 6.558, 7.906], [2.994, 7.885, 5.629], [3.81, 8.073, 9.638], [2.666, 0.399, 9.741], [8.315, 10.239, 15.367], [8.932, 0.849, 6.445], [2.99, 6.412, 14.959], [9.318, 9.075, 5.128], [3.603, 5.219, 6.706], [0.397, 2.699, 6.698], [4.455, 2.186, 7.093], [5.073, 0.924, 6.256], [5.874, 3.591, 10.864], [0.668, 6.038, 10.624], [5.297, 2.321, 8.492], [10.45, 8.149, 7.235], [1.056, 3.74, 7.807], [5.161, 7.819, 11.781], [9.045, 8.014, 8.065], [8.076, 9.159, 7.487], [2.322, 5.485, 22.68], [0.397, 10.113, 16.868], [9.318, 5.485, 22.677], [9.356, 8.432, 17.378], [9.057, 5.904, 15.51], [4.15, 5.861, 18.609], [0.441, 5.648, 13.815], [7.569, 0.666, 18.677], [9.311, 2.676, 22.736], [2.317, 0.235, 22.686], [0.569, 1.527, 22.314], [0.573, 0.273, 20.731], [6.685, 2.162, 13.986], [9.324, 9.364, 21.217], [9.323, 0.236, 22.688], [0.568, 3.0, 20.928], [4.07, 6.775, 22.312], [0.444, 2.169, 16.541], [2.367, 6.905, 18.2], [5.819, 7.925, 22.74], [7.599, 5.925, 18.67], [5.815, 0.235, 22.673], [2.757, 7.833, 16.258], [7.578, 0.268, 20.73], [2.321, 4.113, 21.209], [9.176, 4.338, 19.031], [2.33, 4.407, 19.028], [1.429, 8.545, 14.233], [4.7, 5.406, 15.293], [5.87, 9.558, 18.946], [9.315, 4.11, 21.211], [7.556, 5.521, 20.73], [0.717, 5.777, 18.581], [3.932, 0.333, 18.488], [5.8, 6.91, 19.152], [5.813, 4.115, 21.213], [2.322, 2.677, 22.737], [8.146, 10.221, 16.99], [2.32, 7.927, 22.738], [3.709, 9.674, 16.842], [2.255, 9.729, 19.136], [4.057, 1.779, 16.784], [7.574, 8.246, 20.928], [0.665, 4.614, 17.016], [5.815, 5.483, 22.691], [9.421, 9.565, 19.079], [4.058, 0.266, 20.725], [4.052, 4.434, 17.09], [5.82, 9.356, 21.209], [5.812, 2.675, 22.737], [0.517, 7.498, 16.401], [4.071, 8.242, 20.92], [4.813, 1.583, 13.88], [4.065, 1.526, 22.306], [2.269, 3.263, 17.152], [4.067, 2.989, 20.912], [5.789, 4.366, 19.059], [7.569, 6.774, 22.314], [0.573, 8.246, 20.918], [0.574, 5.522, 20.725], [7.562, 2.995, 20.918], [0.618, 0.526, 18.712], [0.573, 6.779, 22.308], [2.321, 9.363, 21.211], [4.074, 5.518, 20.729], [5.785, 3.11, 17.416], [7.702, 2.445, 17.576], [4.563, 6.95, 16.854], [7.565, 1.529, 22.308], [9.325, 7.925, 22.74], [2.13, 3.709, 15.15], [5.774, 3.466, 15.405], [6.495, 5.95, 14.61], [2.614, 4.184, 13.799], [4.068, 3.897, 11.613], [10.392, 8.145, 12.119], [2.035, 3.818, 12.401], [10.419, 4.148, 15.029], [3.83, 0.471, 15.114], [9.519, 6.849, 18.668], [5.682, 1.516, 18.717], [9.441, 1.652, 19.019], [10.478, 2.79, 13.6], [10.277, 7.378, 14.426], [3.834, 8.975, 14.352], [6.173, 8.168, 18.324], [3.773, 5.664, 10.727], [8.924, 2.959, 18.396], [0.967, 7.133, 11.554], [7.103, 4.953, 16.956], [8.21, 3.707, 14.718], [7.855, 8.075, 11.812]]}, "run_times": ["melt and quench of 2 cells with the learned potential PET-MAD, 64 runs (164 atoms): 2,131 to 5,766 s each on 4 vCPUs (AMD EPYC, Intel Xeon).", "r²SCAN relaxation, 128 runs (164 atoms): 101 to 643 s each on 16 vCPUs (AMD EPYC, Intel Xeon).", "HSE06 single point, 4 runs (164 atoms): 531 to 794 s each on 16 vCPUs (AMD EPYC, Intel Xeon)."]}